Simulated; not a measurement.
{"formula": "NaPmBr4", "space_group": "P2/m", "property": "refractive index and optical absorption", "method": {"name": "r²SCAN+rVV10 by independent particles, moved to HSE06's gap, without excitons, local fields, phonons or spin–orbit coupling", "program": "our DFT code", "known_error": "We have no test with 4f electrons held in the core, and in our tests on 54 other crystals with direct gaps over 1.2 eV, it missed the refractive index measured below the gap by 3% on average."}, "notes": ["Local fields would lower the index and the absorption most for light polarised perpendicular to its layers. In our tests on four layered semiconductors, that index less the one within the layers was 0.2 to 0.6 too high, so a large birefringence may be half the real one, and a small one many times too small or of the wrong sign. The 4f electrons of Pm are held in the core, so every transition from or to them is missing, and the real crystal can absorb light below these onsets.", "The onsets rest on HSE06's gap, which is too narrow in such halides, and leave out excitons, which lower a real edge and so take back part of that error. In our tests on five, that gap lay from 1.5 eV under the measured edge of absorption to 0.3 above it.", "The remaining notes are on the crystal's structure and ground state.", "Pm is calculated as trivalent, with its 4f electrons held in the core, so their moment and levels are left out. Its PAW file is pslibrary's, regenerated with an added f projector that was set by agreement with VASP.", "The gap in r²SCAN+rVV10 is usually too narrow, but the 4f levels that are left out, above all Pr's and Tb's, can really lie inside a wide gap, and make the real one narrower still."], "values": {"refractive_index_at_long_wavelengths": 1.83, "electronic_permittivity": 3.34, "refractive_index_at_589_nm": 1.87, "refractive_index_at_589_nm_by_polarisation": {"at 29° from a": 1.83, "along b": 1.87, "at 27° from c": 1.91}, "birefringence_at_long_wavelengths": 0.07, "birefringence_at_589_nm": 0.08, "abbe_number": 27, "onset_of_direct_absorption_at_1_per_μm_eV": 4.59, "onset_above_band_gap_eV": 0.38, "onset_of_direct_absorption_at_10_per_μm_eV": 5.33, "direct_absorption_at_589_nm_per_μm": 0, "efficiency_of_an_ideal_solar_cell_0.5_μm_thick_by_direct_absorption_percent": 0.0}, "structure": {"cell": {"a": 6.269, "b": 4.275, "c": 7.31, "beta": 91.72}, "sites": [["Na", "1a", 0, 0, 0], ["Pm", "1f", 0, 0.5, 0.5], ["Br", "2m", 0.2582, 0, 0.6611], ["Br", "2n", 0.2457, 0.5, 0.1817]], "relaxed_in": "r²SCAN+rVV10", "starting_structure": "a calculated one from the Alexandria database"}, "ground_state": {"method": "r²SCAN+rVV10", "program": "our DFT code", "energy_above_hull_meV_per_atom": 60, "magnetic_order_without_4f_moments": "none"}, "notes_on_the_results": {"notes": ["Every transition is moved up by 0.71 eV, which makes the least direct gap 4.21 eV, as in HSE06. That is also its band gap.", "The transition across r²SCAN+rVV10's least direct gap, at Γ, is weak: its Kane energy 2|p|²/m is 0.02 eV, as a mean over polarisations. The first transition at that point whose mean Kane energy is 1 eV or more lies 1.37 eV higher.", "Direct absorption that is under 1 per μm, but can still matter in a thick piece, begins at the least direct gap of 4.21 eV.", "Some polarisation reaches 1 per μm at 4.48 eV, and at 5.33 eV all of them do, a spread of 0.85 eV. The first polarisation lies along b and the last along b, 0° apart.", "Up to 11 eV, the mean ε₂, smoothed by 0.1 eV, has peaks of 5.4 at 5.9 eV and 5.6 at 8.3 eV."]}, "run_times": {"this_property": ["Our DFT code, HSE06 single point with band energies (6 atoms, 45 k-points, bands at 6 k-points): 55 s on 16 vCPUs (Intel Xeon).", "Our DFT code, r²SCAN+rVV10 single point with independent-particle optics (6 atoms, 90 k-points, 45-point k-mesh for the optics, 64 bands, k·p interpolation between the k-points): 32 s on 4 vCPUs (Intel Xeon).", "Our DFT code, r²SCAN+rVV10 single point with independent-particle optics (6 atoms, 90 k-points, 1 k-point for the optics, 20 empty bands): 35 s on 4 vCPUs (Intel Xeon).", "Together these used 19 vCPU-minutes."]}}